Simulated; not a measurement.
{"formula": "RbNaAl2Cl8", "space_group": "R-3", "property": "band gap", "method": {"name": "HSE06, without phonons or spin–orbit coupling, but for the values that name the coupling", "program": "dft"}, "notes": ["Coordinates of k are in the reciprocal axes of the conventional cell."], "values": {"band_gap_eV": 6.92, "gap_type": "indirect, but nearly direct", "valence_top_at": "zone-boundary point k = (0, 0.5, 1)", "conduction_bottom_at": "Γ", "least_direct_gap_eV": 6.94, "least_direct_gap_at": "Γ", "band_gap_with_spin_orbit_eV": 6.91}, "structure": {"cell": {"a": 6.362, "c": 27.141}, "sites": [["Rb", "3a", 0, 0, 0], ["Na", "3b", 0, 0, 0.5], ["Al", "6c", 0, 0, 0.2516], ["Cl", "6c", 0, 0, 0.3305], ["Cl", "18f", 0.0023, 0.3573, 0.4397]], "relaxed_in": "r²SCAN+rVV10", "starting_structure": "a calculated one from the Alexandria database"}, "ground_state": {"method": "r²SCAN+rVV10", "program": "dft", "energy_above_hull_meV_per_atom": 0, "band_gap_eV": 6.18, "magnetic_order": "none"}, "notes_on_the_results": {"notes": ["The gap with spin–orbit coupling is HSE06's, less the 0.01 eV that the coupling takes from the gap in r²SCAN on this structure."], "on_the_method": {"known_error": "In our tests on 19 halides to which it gave over 6 eV, HSE06 was 2 eV narrower than the measured gap on average."}}, "run_times": {"this_property": ["HSE06 single point with band energies (12 atoms, 25 k-points, bands at 4 k-points): 12 s on 16 vCPUs (Intel Xeon).", "r²SCAN single point, 2 runs (12 atoms): 8 s (32 k-points) and 12 s (196 k-points) on 4 vCPUs (Intel Xeon).", "r²SCAN single point with band energies, 2 runs (12 atoms, 32 k-points): 7 s (bands at 25 k-points) and 17 s (bands at 51 k-points) on 4 vCPUs.", "r²SCAN+SOC single point with band energies (12 atoms, 32 k-points, with a search for the band edges over many further k-points): 6 s on 16 vCPUs (Intel Xeon).", "Together these used 7.7 vCPU-minutes.", "Of these, the runs added for a study of the band edges with spin–orbit coupling (methods run: r²SCAN, r²SCAN+SOC) used 4.5 vCPU-minutes.", "A calculation may also rest on runs that weren't added for it."]}}